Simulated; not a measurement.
{"formula": "La4Sb3", "space_group": "I-43d", "property": "Bader charges", "method": {"name": "r²SCAN+rVV10, with Bader's analysis of the density", "program": "our DFT code", "known_error": "In our tests on over 100 crystals, our DFT code's and VASP's mean charges of an element differed by 0.01 e in the median, and by about 0.3 e at most, in perchlorates, where our DFT code's match a calculation with all the electrons."}, "notes": ["A Bader charge is not an oxidation state: in a salt it's usually smaller, and in an alloy it also counts how the atoms share the space.", "Our own script averages the atoms' charges, and gives any maximum of the density on a bond between two like atoms of a non-metal or metalloid to those atoms.", "Electrons between the atoms, as in an electride, count as an atom's unless the density has a maximum there.", "The values leave out spin–orbit coupling."], "values": {"mean_charges_e": {"La": 1.32, "Sb": -1.76}, "mean_basin_volumes_Å3": {"La": 25.6, "Sb": 41.3}}, "structure": {"cell": {"a": 9.675}, "sites": [["La", "16c", 0.0708, 0.0708, 0.0708], ["Sb", "12a", 0.375, 0, 0.25]], "relaxed_in": "r²SCAN+rVV10", "starting_structure": "a measured one from the Crystallography Open Database"}, "ground_state": {"method": "r²SCAN+rVV10", "program": "our DFT code", "energy_above_hull_meV_per_atom": 0, "magnetic_order": "none"}, "run_times": {"this_property": ["Our DFT code, r²SCAN+rVV10 single point with Bader charges (14 atoms, 6×6×6 k-mesh): 33 s on 4 vCPUs (AMD EPYC)."]}}